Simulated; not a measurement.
{"step": "SiClF3* → SiF3* + Cl*", "face": "tetragonal MoSi₂(110)", "about": "Part of a network of reactions for the thermal atomic layer deposition of MoSi2 on itself. The slab was cut from the crystal at rev-vdW-DF2's lattice (a = 3.215, c = 7.867 Å), and is 6.8 Å thick, with its lowest 50% of atoms held and Mo and Si outermost. In rev-vdW-DF2 its surface energy is 8% above that of the lowest face that was tried, (112), at chemical potentials midway between those of the film's equilibria with its two neighbouring solids. In rev-vdW-DF2's tests of this slab with Cl, CO and an adatom, a finer k-mesh than the energies' moved an energy of adsorption by up to 0.005 eV (0.2%), a wider cell (where the site was the same) by 0.007 eV (0.3%), and more held layers by 0.04 eV (2.1%), where the percentages are of those energies' mean size. The film is taken to be this form of the crystal, though it may grow in another, or be amorphous.", "method": "Plane-wave PAW DFT in our DFT code. rev-vdW-DF2 made the structures and vibrations, from starts that learned potentials proposed, and r²SCAN+rVV10, optB88-vdW and RPBE are single points on those structures. optB88-vdW is close kin to rev-vdW-DF2, so their agreement shows little, and RPBE has no dispersion, so it binds large fragments too weakly. A star marks what is adsorbed. Each fragment is alone in its cell on a clean face, where a film that grows is crowded and rough. Energies are electronic, with no zero-point energy unless they say so. The slab is Mo28Si56, with its lowest 42 atoms held, in a cell of 1.25 nm² by 25 Å, with a dipole correction. Its k-mesh is 2×2 shifted for structures and 3×3 for energies, which are extrapolated from a Gaussian smearing of 0.2 eV. Each energy had a search for lower electronic states. rev-vdW-DF2's also tested for a magnet, and the other methods have spin only where it found one. Wavenumbers are with the slab held still, so by the reduced mass the stretch of a bond to one of its atoms is too low, by up to about half where that atom is much the lighter. Reactants and products are each at their lowest found, and apart, from runs that aren't among those timed here. For a metal complex that any cycle doses, a whole silane, H2, O2, O3 and N2O, that is only among the forms in which it lands from the gas. Free molecules and solids were relaxed in rev-vdW-DF2 too, in cells and meshes of their own, and each method has one cutoff for them and the slab. Atoms count as bonded within 1.22 times the sum of their covalent radii plus 0.1 Å, and hollows of different stacking aren't told apart.", "search": "The learned potential PET-MAD began 18 scans and 40 guesses with the bonds half made, and refined the lowest, which it also tried at 24 other places. Another learned potential climbed from 32 copies of the lowest tops. DFT tried 3 of the lowest paths, and a lower one may exist. Moves between sites and conformers are taken to be faster than the step. One calculator jumped between all these structures, which is the likely cause of any warning on its trajectory's energy.", "known_errors": ["Against 15 barriers of small molecules on Ru, Rh, Ir and NiAl, derived from measurements (three are those of functionals that match molecular beams, one of them RPBE), the mean absolute error was 0.41 eV (46% of the mean size) in rev-vdW-DF2, 0.50 (55%) in r²SCAN+rVV10, 0.35 (39%) in optB88-vdW and 0.16 (18%) in RPBE. On average rev-vdW-DF2 put the 7 from the gas 0.56 eV (77%) too low, the 5 splittings on the surface 0.29 eV (31%) too low and the 3 recombinations 0.28 eV (22%) too high. In rev-vdW-DF2, 29 differences between them of over 0.2 eV (0.87 on average) were 58% off, and 86% had the right sign. So rev-vdW-DF2 missed our pass mark (0.2 eV and 25%, with differences under 50% off and 85% right in sign). RPBE met it. Trends between faces are barely tested. No measured case had a halogen, a precursor or a large ligand, or was on Mo or a silicide.", "A random 162 steps were searched again on PET-MAD alone, about three times as hard and from another seed. In rev-vdW-DF2 its top was over 0.1 eV lower (about 14% of a typical barrier) in 24, and that much higher in 11. Only 10 of the lower ones were converged saddles that lead to the products, and those were at most 0.5 eV lower.", "As a test of the program alone, VASP made r²SCAN+rVV10 single points on the same structures for 1099 steps of smaller fragments without spin. Its barriers differed from our DFT code's by a mean 0.004 eV (0.6% of their mean size), and by at most 0.03."], "outcome": "The top is a saddle that was converged on DFT's forces, with a negative curvature along its mode. DFT relaxations from its two sides gave the structures before and after it. Those could stop at 0.05 eV/Å, so either may be a shelf and no true minimum.", "top_above_the_reactants_eV": {"rev-vdW-DF2": 0.36, "r²SCAN+rVV10": 0.45, "optB88-vdW": 0.37, "RPBE": 0.54, "range": "0.18 eV, 42% of their mean size (0.09 eV without RPBE)"}, "top_above_the_free_molecule_eV": {"rev-vdW-DF2": -0.1, "r²SCAN+rVV10": -0.09, "optB88-vdW": -0.16, "RPBE": 0.72, "range": "0.88 eV, 329% of their mean size (0.07 eV without RPBE)", "signs": "differ, but only by RPBE's"}, "reaction_energy_eV": {"rev-vdW-DF2": -1.23, "r²SCAN+rVV10": -1.11, "optB88-vdW": -1.25, "RPBE": -1.14, "range": "0.14 eV, 12% of their mean size (0.14 eV without RPBE)", "signs": "agree"}, "rates": {"about": "By transition-state theory, at kT/h over the highest in free energy of the top and the two sides, with no tunnelling, diffusion or count of equivalent paths. Where two fragments meet, a constant is per site, and is to be multiplied by both coverages. The adsorbate's atoms vibrate harmonically on a rigid slab, with imaginary modes and those under 50 cm⁻¹ raised to that, which understates the entropy of what is loosely bound.", "°C": [200, 300, 400], "forward": {"rev-vdW-DF2_zero_point_change_to_the_top_eV": -0.03, "rev-vdW-DF2_prefactor_over_the_top_at_300_°C_per_s": "1.4e+12", "log10_rate_constant_per_s": {"rev-vdW-DF2": [8.6, 9.2, 9.7], "r²SCAN+rVV10": [7.7, 8.5, 9.1], "optB88-vdW": [8.5, 9.2, 9.6], "RPBE": [6.7, 7.7, 8.4], "range": [1.9, 1.5, 1.3], "range_without_RPBE": [0.9, 0.7, 0.6]}}, "backward": {"rev-vdW-DF2_zero_point_change_to_the_top_eV": 0.0, "rev-vdW-DF2_prefactor_over_the_top_at_300_°C_per_s": "1.4e+12", "log10_rate_constant_per_s": {"rev-vdW-DF2": [-4.9, -1.9, 0.1], "r²SCAN+rVV10": [-4.4, -1.5, 0.5], "optB88-vdW": [-5.2, -2.1, 0.0], "RPBE": [-5.7, -2.6, -0.4], "range": [1.3, 1.1, 0.9], "range_without_RPBE": [0.8, 0.6, 0.5]}}, "from_the_gas": {"about": "Of an ideal gas that is trapped at every collision, and then either leaves or takes this step, on 15 sites a nm².", "collisions_per_site_and_s_at_10_Pa": [7400.0, 6700.0, 6200.0], "log10_chance_per_collision": {"rev-vdW-DF2": [-3.0, -3.0, -3.0], "r²SCAN+rVV10": [-3.1, -3.1, -3.1], "optB88-vdW": [-2.4, -2.5, -2.6], "RPBE": [-11.7, -10.2, -9.1], "range": [9.3, 7.7, 6.5], "range_without_RPBE": [0.7, 0.6, 0.5]}}}, "in_rev-vdW-DF2": {"apart": {"SiClF3*": "Cl to 1 Mo", "Cl*": "Cl to 1 Mo", "SiF3*": "Si to 1 Mo"}, "along_the_path": {"before": {"eV_against_the_top_on_the_structures_mesh": -0.33, "parting_Si2–Cl5_Å": 2.04, "bonded": "Cl to 1 Mo"}, "top": {"eV_against_the_top_on_the_structures_mesh": 0.0, "parting_Si2–Cl5_Å": 2.15, "bonded": "Cl to 1 Mo"}, "after": {"eV_against_the_top_on_the_structures_mesh": -0.67, "parting_Si2–Cl5_Å": 3.65, "bonded": "F to 1 Mo; Si to 1 Mo and 1 Si; Cl to 1 Mo"}}, "at_the_top": {"bonds_to_the_slab_Å": {"Cl5–Mo(s)": [2.66]}, "own_bonds_Å": {"F1–Si2": 1.61, "Si2–F3": 1.6, "Si2–F4": 1.61, "Si2–Cl5": 2.15}, "bader_charge_e": -0.29, "bader_charges_e": {"F1": -0.87, "Si2": 3.0, "F3": -0.83, "F4": -0.87, "Cl5": -0.71}, "work_function_eV": {"clean": 4.45, "with_it": 4.76}, "d_band_centre_of_the_bonded_atoms_when_clean_eV": -0.11, "largest_move_of_a_slab_atom_Å": 0.07, "wavenumbers_cm-1": "107i 9 56 63 87 96 159 196 238 287 345 429 734 864 876", "structure_Å": "F1 0.00 0.00 2.74; Si2 0.54 -1.50 2.97; F3 0.73 -1.50 4.55; F4 -0.53 -2.68 2.79; Cl5 2.60 -1.92 2.53; Mo(s) 3.16 -2.04 -0.07"}}, "notes": ["SiClF3* is taken as it lands from the gas, with no full bond from its Si to the slab. A form with one may be much lower, and may be the one in which it lands on another face.", "In RPBE the reactant lies above the free molecule at this structure, so that method's rates here mean little."], "run_times": ["a search for a fragment's poses with the learned potential PET-MAD (89 atoms): 609 s on 16 vCPUs (AMD EPYC).", "a search for a step's saddles with the learned potential PET-MAD (89 atoms): 2,017 s on 16 vCPUs (Intel Xeon).", "rev-vdW-DF2 search for a saddle and its ends in our DFT code, with the learned potential PET-MAD choosing the steps, 2 runs (89 atoms): 510 to 619 s each on 16 vCPUs (AMD EPYC).", "rev-vdW-DF2 relaxation of a slab in our DFT code (84 atoms): 23 s on 16 vCPUs (AMD EPYC).", "rev-vdW-DF2 single point on a slab in our DFT code, with a search for lower electronic states, 3 runs (84 to 89 atoms): 23 to 1,067 s each on 16 vCPUs (AMD EPYC, Intel Xeon).", "r²SCAN+rVV10 single point on a slab in our DFT code, with a search for lower electronic states, 2 runs (84 to 89 atoms): 89 to 124 s each on 16 vCPUs (AMD EPYC).", "optB88-vdW single point on a slab in our DFT code, with a search for lower electronic states, 2 runs (84 to 89 atoms): 34 to 69 s each on 16 vCPUs (AMD EPYC).", "RPBE single point on a slab in our DFT code, with a search for lower electronic states, 2 runs (84 to 89 atoms): 37 to 54 s each on 16 vCPUs (AMD EPYC).", "searches for saddles and their ends with a learned potential, and not DFT (89 atoms): 27 s on one shared H100.", "rev-vdW-DF2 force constants of an adsorbate by finite differences in our DFT code (89 atoms): 1,992 s on 16 vCPUs (Intel Xeon)."]}